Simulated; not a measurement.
{"formula": "Ba3La2(CO3)5F2", "space_group": "C2/m", "property": "relaxed structure and formation energy", "method": {"name": "r²SCAN", "program": "dft", "known_error": "On oxides and halides in our tests, it missed measured formation enthalpies by 0.07 eV per atom and volumes by 1% on average. Its competing phases and elements may have used one too. Put on one zero, their energies agreed within 0.13 meV per atom in nine of ten, but about one magnetic run in fifty ended in another state."}, "notes": ["A learned potential took the relaxation's first steps, and DFT finished it. No distortion of lower symmetry was looked for, except any that an order of spins or orbitals brings, so the crystal may be unstable against one.", "The hull is built from a list of measured and predicted phases of these elements, in the same method. Most of those were relaxed by a learned potential and then loosely by DFT, which in a few left the potential's cell as it was.", "A label such as Ba1 counts that element's sites, in the structure's order.", "Our list of phases has no other structure of this formula, so none was compared.", "The gap in r²SCAN is typically 20 to 30% too narrow, by our tests."], "structure": {"cell": {"a": 21.49, "b": 5.106, "c": 13.275, "beta": 94.81}, "sites": [["Ba", "2a", 0, 0, 0], ["Ba", "2d", 0, 0.5, 0.5], ["Ba", "4i", 0.1862, 0, 0.5954], ["Ba", "4i", 0.3075, 0, 0.8995], ["La", "4i", 0.1001, 0, 0.3155], ["La", "4i", 0.3948, 0, 0.2121], ["C", "4i", 0.0414, 0, 0.6996], ["C", "4i", 0.1503, 0, 0.9612], ["C", "4i", 0.254, 0, 0.2244], ["C", "4i", 0.3391, 0, 0.5969], ["C", "4i", 0.4516, 0, 0.8545], ["O", "4i", 0.0993, 0, 0.7336], ["O", "4i", 0.1943, 0, 0.2194], ["O", "4i", 0.2058, 0, 0.0036], ["O", "4i", 0.3974, 0, 0.6305], ["O", "4i", 0.4905, 0, 0.1131], ["O", "8j", 0.0125, 0.2182, 0.6858], ["O", "8j", 0.0779, 0.2817, 0.1584], ["O", "8j", 0.1211, 0.2178, 0.9426], ["O", "8j", 0.1895, 0.2808, 0.4167], ["O", "8j", 0.2153, 0.2832, 0.7754], ["F", "4i", 0.073, 0, 0.4861], ["F", "4i", 0.3747, 0, 0.388]], "relaxed_in": "r²SCAN", "before_relaxation": {"source": "a measured one from the Crystallography Open Database", "space_group": "C2/m", "cell": {"a": 21.472, "b": 5.098, "c": 13.325, "beta": 94.96}, "sites": [["Ba", "2a", 0, 0, 0], ["Ba", "2d", 0, 0.5, 0.5], ["Ba", "4i", 0.1866, 0, 0.5951], ["Ba", "4i", 0.3074, 0, 0.8995], ["La", "4i", 0.1, 0, 0.3149], ["La", "4i", 0.3947, 0, 0.212], ["C", "4i", 0.0416, 0, 0.6997], ["C", "4i", 0.1504, 0, 0.9603], ["C", "4i", 0.2533, 0, 0.2243], ["C", "4i", 0.3388, 0, 0.5964], ["C", "4i", 0.4514, 0, 0.8548], ["O", "4i", 0.0995, 0, 0.7334], ["O", "4i", 0.1937, 0, 0.2188], ["O", "4i", 0.206, 0, 0.0033], ["O", "4i", 0.397, 0, 0.6313], ["O", "4i", 0.4903, 0, 0.1129], ["O", "8j", 0.0127, 0.2185, 0.6863], ["O", "8j", 0.0779, 0.2807, 0.1579], ["O", "8j", 0.1213, 0.219, 0.9425], ["O", "8j", 0.1897, 0.2795, 0.4172], ["O", "8j", 0.2159, 0.283, 0.7753], ["F", "4i", 0.0732, 0, 0.4859], ["F", "4i", 0.3741, 0, 0.3879]]}}, "values": {"formation_energy_eV_per_atom": -2.677, "energy_above_hull_meV_per_atom": 0, "cohesive_energy_eV_per_atom": 6.25, "band_gap_eV": 4.76, "gap_is_direct": false, "least_direct_gap_eV": 4.77, "density_g_per_cm3": 4.7, "volume_Å3_per_atom": 13.44, "magnetic_order": "none", "dimensions_of_bonding": 3, "is_polar": false, "nearest_neighbours_Å": {"C–O": 1.28, "La–F": 2.39, "Ba–O": 2.68}, "neighbours": {"Ba1": "12 O (4 at 2.95, 4 at 2.98 and 4 at 2.99 Å)", "Ba2": "6 O (4 at 2.85 and 2 at 2.92 Å) and 6 F (2 at 2.97 and 4 at 3.01 Å) [BaO₆F₆ icosahedron]", "Ba3": "7 O at 2.73 to 2.91 Å and 3 F (1 at 2.73 and 2 at 2.89 Å)", "Ba4": "11 O at 2.68 to 3.00 Å", "La1 and La2": "1 F at 2.39 to 2.41 Å and 9 O at 2.48 to 2.73 Å", "C1, C2, C3, C4 and C5": "3 O at 1.28 to 1.29 Å", "O1, O4 and O6": "1 C at 1.28 to 1.29 Å, 2 La at 2.65 to 2.73 Å and 1 Ba at 2.73 to 2.92 Å", "O2, O5, O7, O8, O9 and O10": "1 C at 1.28 to 1.29 Å, 1 La at 2.48 to 2.67 Å and 2 Ba at 2.78 to 3.00 Å", "O3": "1 C at 1.28 Å and 3 Ba (1 at 2.68 and 2 at 2.88 Å)", "F1 and F2": "1 La at 2.39 to 2.41 Å and 3 Ba at 2.73 to 3.01 Å"}, "shortest_distances_of_other_pairs_Å": {"La–C": 3.03, "Ba–C": 3.2}, "lowest_mixture_of_other_formulas": [{"formula": "Ba2La(CO3)3F", "space_group": "P2_1/m", "share_of_atoms": 0.889, "formation_energy_eV_per_atom": -2.644, "structure_is_from": "the Materials Project"}, {"formula": "La(CO3)F", "space_group": "P-62m", "share_of_atoms": 0.111, "formation_energy_eV_per_atom": -2.933, "structure_is_from": "the Materials Project"}], "energy_above_that_mixture_meV_per_atom": -1}, "measured": ["Measured at an unlisted temperature: a = 21.472 Å, b = 5.098 Å, c = 13.325 Å and β = 94.96° (Mercier and Leblanc, European Journal of Solid State Inorganic Chemistry 30, 195, 1993; COD 1000471). The relaxed volume is 0.1% smaller. In the measured cell, the relaxed fractional coordinates put every atom within 0.02 Å of its measured place.", "Measured: volume 13.46 Å³/atom (diffraction)."], "notes_on_the_results": {"notes": ["Through its 6 to 12 O and 0 to 6 F, each Ba shares faces with 0 to 6 La, edges with 5 to 7 Ba, 0 to 6 La and 0 to 6 C, and corners with 0 to 2 Ba, 0 to 2 La and 0 to 6 C. Through its 9 O and 1 F, each La shares faces with 3 Ba, edges with 3 Ba and 3 C, and corners with 2 Ba, 4 La and 3 C. Through its 3 O, each C shares edges with 0 to 3 Ba and 0 to 3 La, and corners with 0 to 3 Ba and 0 to 3 La.", "The formation energy is relative to bcc Ba, double hcp La, graphite, O₂ molecules and F₂ molecules.", "The relaxed crystal is itself among the listed phases, one from the Materials Project, and the Materials Project or the COD lists a sample in its space group.", "No moments survive from a start with parallel spins.", "The band gap is indirect, from the zone-boundary point k = (1, 0, 0) to Γ. At their nearest, the two edges' k-points lie 0.29 Å⁻¹ apart. The least direct gap lies at the zone-boundary point k = (1, 0, 0). Here k is in the reciprocal axes of the conventional cell."]}, "run_times": {"relaxation_and_ground_state": ["The learned potential PET-MAD, first guess at the structure, which DFT may not use (54 atoms): 18 s on 4 vCPUs (Intel Xeon).", "r²SCAN single point, 2 runs (54 atoms): 20 s (25 k-points, spin-polarised) and 24 s (60 k-points) on 16 vCPUs (AMD EPYC).", "r²SCAN relaxation (54 atoms, 25 k-points, 6 steps): 25 s on 16 vCPUs (AMD EPYC).", "r²SCAN single point with band energies, 2 runs (54 atoms, 25 k-points): 13 s (bands at 10 k-points) and 21 s (bands at 29 k-points) on 16 vCPUs (AMD EPYC).", "Together these used 29 vCPU-minutes."]}}